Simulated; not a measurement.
{"fragment": "SiHCl", "formula": "SiHCl", "face": "NbSi₂(10-12)", "about": "Part of a network of reactions for the thermal atomic layer deposition of NbSi2 on itself. The slab was cut from the crystal at rev-vdW-DF2's lattice (a = 4.810, c = 6.607 Å), and is 7.6 Å thick, with its lowest 52% of atoms held and Si outermost. In rev-vdW-DF2 it had the lowest surface energy, by only 1 to 3%, of 24 endings of 6 low-index faces that aren't polar, each in its smallest cell, at chemical potentials midway between those of the film's equilibria with its two neighbouring solids. In rev-vdW-DF2's tests of this slab with Cl, CO and an adatom, a finer k-mesh than the energies' moved an energy of adsorption by up to 0.006 eV (0.5%), a wider cell (where the site was the same) by 0.01 eV (1.0%), and more held layers by 0.03 eV (2.5%), where the percentages are of those energies' mean size.", "method": "Plane-wave PAW DFT. rev-vdW-DF2 made the structures and vibrations, from starts that learned potentials proposed, and r²SCAN+rVV10, optB88-vdW and RPBE are single points on those structures. optB88-vdW is close kin to rev-vdW-DF2, so their agreement shows little, and RPBE has no dispersion, so it binds large fragments too weakly. A star marks what is adsorbed. Each fragment is alone in its cell on a clean face, where a film that grows is crowded and rough. Energies are electronic, with no zero-point energy unless they say so. The slab is Nb27Si60, with its lowest 45 atoms held, in a cell of 1.53 nm² by 25 Å, with a dipole correction. Its k-mesh is 2×2 shifted for structures and 3×3 shifted for energies, which are extrapolated from a Gaussian smearing of 0.2 eV. Each energy had a search for lower electronic states. rev-vdW-DF2's also tested for a magnet, and the other methods have spin only where it found one. Free molecules and solids were relaxed in rev-vdW-DF2 too, in cells and meshes of their own, and each method has one cutoff for them and the slab. Atoms count as bonded within 1.22 times the sum of their covalent radii plus 0.1 Å, and hollows of different stacking aren't told apart. Wavenumbers are with the slab held still, so by the reduced mass the stretch of a bond to one of its atoms is too low, by up to about half where that atom is much the lighter.", "search": "The learned potential PET-MAD relaxed 40 starts, which were made by docking it at random sites. It then tried 16 changes to the lowest. Another learned potential relaxed 96 more starts. DFT relaxed 5 of the proposed structures.", "known_errors": ["Against 9 binding energies of H, O and small molecules on Ru, Rh and Ir, derived from measurements, the mean absolute error was 0.33 eV (29% of the mean size) in rev-vdW-DF2, 0.49 (43%) in r²SCAN+rVV10, 0.33 (29%) in optB88-vdW and 0.29 (25%) in RPBE. In rev-vdW-DF2, all of them were too strong. RPBE's error is mostly that of NH₃ and two alkanes, which it binds too weakly or not at all. In rev-vdW-DF2, 7 differences between them of over 0.2 eV (0.61 on average) were 25% off, and 100% had the right sign. So rev-vdW-DF2 missed our pass mark (0.2 eV and 25%, with differences under 50% off and 85% right in sign). Trends between faces are barely tested. No measured case had a halogen, a precursor or a large ligand, or was on Mo or a compound.", "A random 75 early fragments were searched again, about three times as hard and from another seed. In rev-vdW-DF2 that found a state over 0.1 eV lower (3% of a mean formation energy) in 6 of them, by at most 0.8 eV. The larger ones among them had had about 50 to 65 starts on PET-MAD, where later ones have 112."], "first_starts_that_became_something_else_on_PET-MAD": {"SiH* + Cl*": 9}, "formation_energy_eV": {"reaction": "SiH4(g) + HCl(g) → SiHCl* + 2 H2(g)", "rev-vdW-DF2": -1.72, "r²SCAN+rVV10": -1.72, "optB88-vdW": -1.56, "RPBE": -1.16, "range": "0.56 eV, 36% of their mean size (0.16 eV without RPBE)", "signs": "agree"}, "in_rev-vdW-DF2": {"bonded": "Si to 2 Nb and 2 Si; H to 1 Nb", "bonds_to_the_slab_Å": {"Si1–Si(s)": [2.55, 2.58], "Si1–Nb(s)": [2.56, 2.7], "H2–Nb(s)": [1.9]}, "own_bonds_Å": {"Si1–H2": 1.75, "Si1–Cl3": 2.08}, "bader_charge_e": -0.38, "bader_charges_e": {"Si1": 0.86, "H2": -0.51, "Cl3": -0.72}, "work_function_eV": {"clean": 4.98, "with_it": 4.99}, "d_band_centre_of_the_bonded_atoms_when_clean_eV": 0.62, "largest_move_of_a_slab_atom_Å": 0.12, "wavenumbers_cm-1": "58 77 154 178 260 528 536 974 1454", "poses_and_their_eV_above_it_on_the_structures_mesh": [["Si to 2 Nb and 2 Si; H to 1 Nb", 0.0], ["Si to 2 Nb and 2 Si; H to 1 Nb", 0.08], ["Si to 2 Nb and 1 Si; H to 1 Nb", 0.15], ["Si to 1 Nb and 1 Si; Cl to 1 Nb", 0.44]], "structure_Å": "Si1 0.00 0.00 0.91; H2 1.62 -0.59 1.15; Cl3 -0.21 0.34 2.95; Nb(s) 0.25 1.77 -1.12; Nb(s) 1.68 -1.11 -0.67; Si(s) -2.10 0.69 -0.41; Si(s) -0.73 -2.26 -0.02"}, "run_times": ["a search for a fragment's poses with the learned potential PET-MAD (90 atoms): 176 s on 16 vCPUs (AMD EPYC).", "relaxations with a learned potential, and not DFT (90 atoms): 15 s on one shared H100.", "rev-vdW-DF2 relaxation of a slab, 6 runs (87 to 90 atoms): 33 to 109 s each on 16 vCPUs (AMD EPYC).", "rev-vdW-DF2 single point on a slab, with a search for lower electronic states, 3 runs (87 to 90 atoms): 16 to 257 s each on 16 vCPUs (AMD EPYC).", "r²SCAN+rVV10 single point on a slab, with a search for lower electronic states, 2 runs (87 to 90 atoms): 89 to 183 s each on 16 vCPUs (AMD EPYC).", "optB88-vdW single point on a slab, with a search for lower electronic states, 2 runs (87 to 90 atoms): 48 to 72 s each on 16 vCPUs (AMD EPYC).", "RPBE single point on a slab, with a search for lower electronic states, 2 runs (87 to 90 atoms): 24 to 54 s each on 16 vCPUs (AMD EPYC).", "rev-vdW-DF2 force constants of an adsorbate by finite differences in the DFT code (90 atoms): 317 s on 16 vCPUs (AMD EPYC)."]}